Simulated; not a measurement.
{"formula": "Cu3Au8In2", "space_group": "Cmmm", "property": "Mössbauer parameters", "of": {"nucleus": "197Au"}, "method": {"name": "r²SCAN", "program": "dft", "known_error": "Those of linear gold(I) were 11 to 38% too small, and those of square-planar gold(III) up to 1.9 mm/s off, most of all where the measured one is near zero."}, "notes": ["Spin–orbit coupling is left out, which can move the gradients at and beside Au and In. In our tests it moved some heavy elements' by next to nothing, and Bi's in Bi₂Se₃ by over half."], "structure": {"cell": {"a": 7.937, "b": 15.603, "c": 3.893}, "sites": [["Cu", "2a", 0, 0, 0], ["Cu", "4h", 0.2361, 0, 0.5], ["Au", "4j", 0, 0.1226, 0.5], ["Au", "4j", 0, 0.3953, 0.5], ["Au", "8p", 0.247, 0.3839, 0], ["In", "4i", 0, 0.2545, 0]], "relaxed_in": "r²SCAN", "starting_structure": "a calculated one from the Alexandria database"}, "values": {"sites": {"Au1": {"isomer_shift_mm_per_s": null, "quadrupole_splitting_mm_per_s": 0.95, "Vzz_1e21_V_per_m2": 8.75, "asymmetry": 0.41, "Vzz_axis": "along b"}, "Au2": {"isomer_shift_mm_per_s": null, "quadrupole_splitting_mm_per_s": 1.92, "Vzz_1e21_V_per_m2": 17.0, "asymmetry": 0.62, "Vzz_axis": "along b"}, "Au3": {"isomer_shift_mm_per_s": null, "quadrupole_splitting_mm_per_s": 1.63, "Vzz_1e21_V_per_m2": 15.2, "asymmetry": 0.24, "Vzz_axis": "at 49° to its shortest bond (to Cu)"}}}, "ground_state": {"method": "r²SCAN", "program": "dft", "energy_above_hull_meV_per_atom": 52, "magnetic_order": "none"}, "notes_on_the_results": {"notes": ["The parameters are for atoms at rest. Velocities are for the γ ray of 77.3 keV. The splitting has the sign of eQVzz, for the ground level's tabulated quadrupole moment Q of +547 mb (Stone, IAEA, INDC(NDS)-0833, 2021). A site's number counts its element's sites in the structure's order.", "At Au1 the isomer shift comes out as +2.00 mm/s.", "At Au2 the isomer shift comes out as +1.80 mm/s.", "At Au3 the isomer shift comes out as +1.94 mm/s.", "By Löwdin's projections in the DFT code, Au1's d orbitals hold 9.70 electrons, and dxy + dx²−y² − (dxz + dyz)/2 − dz² is 0.00, with z along the axis of Vzz; Au2's d orbitals hold 9.72 electrons, and dxy + dx²−y² − (dxz + dyz)/2 − dz² is −0.03, with z along the axis of Vzz; Au3's d orbitals hold 9.71 electrons, and dxy + dx²−y² − (dxz + dyz)/2 − dz² is −0.02, with z along the axis of Vzz. These counts move charge from anions to cations, so they compare only between sites with like neighbours, and to about 0.03 electron. A positive imbalance makes Vzz more positive, but uneven p orbitals, which aren't counted, often outweigh it.", "The isomer shift is against a source in Pt, from the density at the nucleus by a straight line that is fitted to the measured shifts of 12 sites. It misses those by nearly a fifth of their range, so the shift isn't given as a value.", "The remaining notes are on the crystal's structure and ground state.", "The crystal's relaxation began in space group P2/m with 13 atoms in the primitive cell, and ended within 0.03 Å of the higher symmetry of space group Cmmm."]}, "run_times": {"this_property": ["r²SCAN single point with electric field gradients (13 atoms, 768 k-points): 93 s on 16 vCPUs (Intel Xeon).", "r²SCAN single point with electric field gradients on a coarser k-mesh as a check (13 atoms, 384 k-points): 55 s on 4 vCPUs (Intel Xeon).", "r²SCAN single point (13 atoms, 384 k-points): 79 s on 16 vCPUs (Intel Xeon).", "Together these used 50 vCPU-minutes."]}}